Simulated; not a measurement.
{"formula": "Li8Mn2Pd2O11", "space_group": "P1", "property": "magnetic ground state among collinear orders", "method": {"name": "r²SCAN+U (U = 1.7 eV on Mn)", "program": "dft", "known_error": "On oxides and halides with a U in our tests, it told rightly whether a magnet has a net moment or is an antiferromagnet in 158 of 184, missed measured ordered moments by 0.3 μB on average, and gave an order to 10 of 11 that really have none. Its competing phases and elements may have used any of our builds. Put on one zero, their energies agreed within 0.13 meV per atom in nine of ten, but about one magnetic run in fifty ended in another state."}, "notes": ["The moments are spins alone, and a site's is that within a sphere whose radius is about 0.4 of its atom's shortest bond.", "A label such as Mn1 counts that element's sites, in the structure's order.", "In our tests on oxides, the gap in r²SCAN with a U missed measured ones by 0.5 eV on average, and was about as often too wide as too narrow."], "caution": "Some of these results are doubtful; see the notes after them.", "structure": {"cell": {"a": 5.016, "b": 5.025, "c": 8.669, "alpha": 73.3, "beta": 83.72, "gamma": 80.74}, "sites": [["Li", "1a", 0, 0, 0], ["Li", "1a", 0.0043, 0.6663, 0.3467], ["Li", "1a", 0.0472, 0.3061, 0.6789], ["Li", "1a", 0.2575, 0.0739, 0.4259], ["Li", "1a", 0.4722, 0.5111, 0.4887], ["Li", "1a", 0.4962, 0.1219, 0.8588], ["Li", "1a", 0.5047, 0.8279, 0.1761], ["Li", "1a", 0.7704, 0.5928, 0.9361], ["Mn", "1a", 0.2627, 0.4092, 0.0913], ["Mn", "1a", 0.7522, 0.9382, 0.5941], ["Pd", "1a", 0.2858, 0.7308, 0.7551], ["Pd", "1a", 0.7582, 0.2438, 0.2598], ["O", "1a", 0.0968, 0.7071, 0.5647], ["O", "1a", 0.1306, 0.0652, 0.2097], ["O", "1a", 0.1578, 0.371, 0.8945], ["O", "1a", 0.384, 0.7504, 0.9709], ["O", "1a", 0.3848, 0.4501, 0.2853], ["O", "1a", 0.4003, 0.1039, 0.6317], ["O", "1a", 0.6156, 0.2098, 0.0603], ["O", "1a", 0.6431, 0.8771, 0.3982], ["O", "1a", 0.8466, 0.9745, 0.7851], ["O", "1a", 0.8669, 0.2755, 0.4692], ["O", "1a", 0.9117, 0.5958, 0.1367]], "relaxed_in": "r²SCAN+U (U = 1.7 eV on Mn)", "starting_structure": "a calculated one from the Open Quantum Materials Database"}, "values": {"magnetic_order": "ferromagnetic", "kind_of_order_is_decided_in_this_method": false, "net_moment_μB_per_formula_unit": 6.0, "magnetisation_T": 0.34, "site_moments_μB": {"Mn1": 2.61, "Mn2": 2.69, "Pd1": -0.11, "O6": -0.03}, "list_of_orders": [{"order": "parallel spins", "energy_meV_per_magnetic_atom": 0}, {"order": "spins opposed in none of the Mn1–Mn2 pairs at 4.98 Å, none at 5.02 Å and half of the Mn1–Mn1 pairs at 5.02 Å", "energy_meV_per_magnetic_atom": 0.0}, {"order": "spins opposed in none of the Mn1–Mn2 pairs at 4.98 Å, all at 5.02 Å and all of the Mn1–Mn1 pairs at 5.02 Å", "energy_meV_per_magnetic_atom": 0.5}, {"order": "spins opposed in all of the Mn1–Mn2 pairs at 4.98 Å, none at 5.02 Å and half of the Mn1–Mn1 pairs at 5.02 Å", "energy_meV_per_magnetic_atom": 3.5}]}, "ground_state": {"method": "r²SCAN+U", "program": "dft", "energy_above_hull_meV_per_atom": 64}, "notes_on_the_results": {"notes": ["By their coarse meshes of k-points, the list's energies can be several meV off.", "The magnetic order is undecided, since the lowest states are too close to rank with confidence. One of them has opposed spins and no net moment, and the values are for another.", "This is the lowest state found from 17 collinear starts. The list's distances and energies, per Mn, are from rougher runs with fewer k-points, on the structure relaxed from parallel spins. With the full k-points, and relaxed only where that promised a gain, the best other state lies within 0.1 meV per Mn of it. The gap depends on the order: in r²SCAN+U and on the same k-points, another state, with opposed spins and no net moment, has a gap that is 0.12 eV wider. The list leaves out further states, from +0.5 up."]}}